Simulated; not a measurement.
{"formula": "Ca2ZnSn", "space_group": "P2_1/m", "property": "Mössbauer parameters", "of": {"nucleus": "119Sn"}, "method": {"name": "r²SCAN", "program": "dft", "known_error": "In our tests its isomer shifts missed 27 measured ones by 0.12 mm/s on average, and its splittings were typically a quarter off, and too large for tin(II)."}, "notes": ["The parameters are for atoms at rest. Velocities are for the γ ray of 23.87 keV. The splitting has the sign of eQVzz, for the excited level's tabulated quadrupole moment Q of −132 mb (Stone, IAEA, INDC(NDS)-0833, 2021).", "The isomer shift is against CaSnO₃ or SnO₂, from the density at the nucleus by a straight line that is fitted to the measured shifts of 27 sites. How well it ranks similar crystals hasn't been tested.", "Spin–orbit coupling is left out, which can move the gradients at and beside Sn. In our tests it moved some heavy elements' by next to nothing, and Bi's in Bi₂Se₃ by over half."], "caution": "The crystal's structure or ground state is in some doubt; see the notes after the results.", "values": {"sites": {"Sn": {"isomer_shift_mm_per_s": 1.85, "quadrupole_splitting_mm_per_s": 0.19, "Vzz_1e21_V_per_m2": -2.06, "asymmetry": 0.75, "Vzz_axis": "at 55° to its shortest bond (to Zn)"}}}, "structure": {"cell": {"a": 6.251, "b": 4.562, "c": 8.257, "beta": 109.35}, "sites": [["Ca", "2e", 0.2082, 0.25, 0.4185], ["Ca", "2e", 0.21, 0.25, 0.9356], ["Zn", "2e", 0.6428, 0.25, 0.7871], ["Sn", "2e", 0.6484, 0.25, 0.2867]], "relaxed_in": "r²SCAN", "starting_structure": "a guess, made by putting other elements into a known structure and scaling its cell"}, "ground_state": {"method": "r²SCAN", "program": "dft", "energy_above_hull_meV_per_atom": 47, "magnetic_order": "none"}, "notes_on_the_results": {"notes": ["By Löwdin's projections, Sn's valence shell holds 1.51 s and 3.83 p electrons, of which the p orbital along the axis of Vzz holds 1.28 electrons, and the two across it 1.27 each on average. These counts move charge from anions to cations, so they compare only between sites with like neighbours, and to about 0.03 electron. In our tests an imbalance of under 0.2 electron followed the gradient poorly. In a few test crystals an s electron was worth about +3.6 mm/s of shift, and a p electron −0.4.", "The remaining notes are on the crystal's structure and ground state.", "The ground state's bands, in r²SCAN, touch or overlap only slightly, and that functional can close a real gap."]}, "run_times": {"this_property": ["r²SCAN single point with electric field gradients, 2 runs (8 atoms): 14 s (880 k-points) and 42 s (1,760 k-points) on 16 vCPUs (Intel Xeon).", "r²SCAN single point (8 atoms, 420 k-points): 21 s on 16 vCPUs (Intel Xeon).", "Together these used 21 vCPU-minutes."]}}